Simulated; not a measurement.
{"material": "amorphous Zr₈₀Hf₂₀ oxide", "nominal_atomic_percent": {"Hf": 6.67, "O": 66.67, "Zr": 26.67}, "how_its_cells_were_made": "The learned potential PET-MAD-S 1.6 cooled 6 melts of about 102 atoms (starting temperature 3300 to 4200 K) at 74 to 93 K/ps, with its pressure corrected to DFT's, to 45% of their starting temperature, and then to 300 K in a few ps. VASP, in r²SCAN+rVV10 without spin, then relaxed each glass's atoms and volume at 0 K. Springs kept the hot anions from pairing. So fast a quench leaves more disorder than a real glass has, and the composition may really crystallise or unmix.", "cell": "Number 4 of 6. One cell's values scatter about the glass's.", "atoms_in_the_cell": {"Hf": 7, "O": 68, "Zr": 27}, "structure": {"method": "A learned potential's quench, last relaxed in r²SCAN+rVV10 by our DFT code.", "cubic_cell_side_angstrom": 10.941, "positions_angstrom": {"Hf": [[1.59, 2.73, 4.22], [5.86, 5.54, 2.7], [4.79, 10.5, 10.7], [1.99, 10.28, 4.9], [2.21, 10.12, 1.75], [0.98, 5.41, 6.74], [8.2, 9.89, 8.83]], "O": [[8.73, 7.87, 2.68], [10.55, 6.46, 5.71], [5.21, 3.92, 1.79], [6.82, 9.01, 7.73], [8.59, 8.14, 5.26], [2.44, 6.4, 5.21], [5.83, 7.9, 5.6], [5.8, 1.37, 3.09], [4.81, 2.99, 6.31], [2.37, 2.73, 1.29], [10.61, 3.01, 0.74], [10.1, 10.25, 8.14], [2.92, 9.16, 0.05], [7.27, 5.63, 0.64], [7.23, 10.04, 2.31], [1.9, 4.14, 10.17], [10.1, 5.53, 0.03], [10.76, 2.56, 3.45], [1.1, 3.78, 5.75], [0.92, 7.29, 7.7], [1.86, 4.59, 3.14], [7.81, 5.0, 3.11], [5.78, 1.4, 0.39], [5.39, 8.53, 0.38], [10.49, 4.87, 8.18], [7.48, 3.69, 7.82], [0.49, 8.23, 9.84], [9.47, 0.03, 3.25], [8.35, 2.19, 1.91], [5.34, 0.65, 7.15], [9.38, 0.23, 0.38], [3.01, 5.22, 7.37], [9.97, 1.92, 6.84], [6.34, 7.56, 2.65], [7.11, 2.37, 5.04], [1.06, 0.55, 0.6], [9.16, 7.96, 7.84], [7.97, 6.2, 8.91], [4.22, 9.84, 8.8], [3.56, 2.14, 3.85], [1.49, 10.7, 9.2], [3.98, 10.46, 5.26], [0.18, 7.23, 3.41], [6.88, 10.27, 10.42], [3.68, 1.27, 10.07], [1.37, 0.39, 3.17], [2.39, 8.86, 3.31], [8.15, 1.05, 8.93], [10.24, 5.03, 2.53], [1.88, 6.38, 1.11], [4.92, 5.82, 10.49], [3.65, 8.09, 7.07], [2.31, 2.14, 8.08], [8.86, 8.63, 10.38], [5.82, 5.78, 7.4], [4.97, 3.65, 9.12], [0.07, 9.5, 4.88], [10.91, 1.89, 9.24], [2.93, 6.98, 9.53], [5.36, 5.26, 4.67], [8.03, 3.38, 10.37], [1.49, 9.72, 6.87], [4.05, 6.58, 2.4], [6.7, 10.61, 4.91], [8.03, 5.57, 5.7], [1.57, 1.14, 5.65], [0.3, 9.28, 1.35], [3.96, 0.05, 1.59]], "Zr": [[5.04, 9.58, 6.88], [3.42, 5.04, 9.28], [7.7, 1.03, 3.55], [7.05, 8.78, 4.08], [7.5, 7.06, 6.98], [4.33, 2.18, 1.83], [10.64, 8.43, 6.55], [7.71, 1.35, 10.92], [5.08, 1.34, 5.03], [6.63, 4.05, 6.03], [2.13, 6.63, 3.24], [1.02, 4.52, 1.24], [10.54, 1.33, 1.96], [9.32, 2.91, 8.35], [10.31, 9.05, 3.05], [3.76, 7.26, 0.47], [2.31, 8.76, 8.7], [7.32, 8.58, 0.98], [10.09, 6.65, 9.37], [8.78, 4.35, 1.29], [9.36, 6.15, 3.98], [0.63, 0.84, 7.49], [6.69, 4.88, 9.69], [4.26, 6.39, 6.1], [4.28, 2.03, 8.15], [1.76, 2.01, 10.24], [10.85, 10.05, 10.37]]}}, "density": {"method": "The volume that VASP's r²SCAN+rVV10 gave after the learned potential's quench.", "known_error": "It was 4% from the measured density (root mean square) in 45 oxide glasses and dense films.", "g_per_cm3": 6.09}, "thermal_conductivity": {"method": "Calculated by the harmonic theory of Allen and Feldman, in r²SCAN+rVV10 without spin, by our plane-wave PAW DFT code. That relaxed the cell's atoms again at its volume, to 0.003 eV/Å, and found its force constants by perturbation theory, at 500 eV and Γ. They were interpolated to 4×4×4 wavevectors, with the long-ranged forces of the Born charges. A mode's diffusivity sums its couplings to the others by the heat flux, and we gave that sum's delta function a Gaussian's standard deviation of 1.1 meV, which is four spacings of the lower half of the modes. The modes have Bose–Einstein statistics, and the structure is frozen at every temperature. Anharmonicity, the long free paths of sound waves, any electrons' heat and a film's interfaces are left out.", "known_error": "It usually reads low, and it failed its check on films. For about 55 bulk oxide glasses at room temperature, it gave a median 0.8 of the measured value, and 0.65 to 1.1 for eight in ten. About a quarter of those were measured as diffusivities, which we multiplied by our own heat capacities. For 19 oxide and nitride films the median was 0.8 too, but that range was 0.5 to 1.6, and it predicted the changes between one laboratory's films no better than assuming none. In–Zn and In–Ga–Zn oxides read 0.45 to 0.75, and no oxide of Hf or Zr could be checked. Other temperatures are nearly unchecked, and the cold values can be much lower still, as Si₃N₄'s was at 100 K.", "at_300_k_w_per_m_k": 0.961, "along_x_y_and_z_at_300_k_w_per_m_k": [0.985, 0.952, 0.944], "by_temperature_w_per_m_k": {"100 K": 0.456, "150 K": 0.651, "200 K": 0.791, "250 K": 0.891, "300 K": 0.961, "400 K": 1.05, "500 K": 1.09, "600 K": 1.12}}, "dielectric_response": {"method": "Perturbation theory in r²SCAN+rVV10 by our DFT code, on a shifted 2×2×2 mesh, with the ions' part from the harmonic modes at Γ. One soft mode can dominate that part in a cell.", "known_error": "These weren't themselves checked against measurements. In 356 oxide cells both constants were a median 2% above those of a method in VASP, whose static constant erred by about 25% against measured oxides. That one was 1.6 to 1.8 times too high for five of nine films with much La or Zr, and only 0.4 to 0.6 of the four highest measured constants, those of Nb₂O₅, SrTa₂O₆, LaLuO₃ and a bismuth borate.", "electronic_dielectric_constant": 4.54, "static_dielectric_constant": 22.3, "mean_born_charges_e": {"Hf": 5.1, "O": -2.56, "Zr": 5.12}}, "run_times": ["r²SCAN+rVV10 relaxation, perturbation theory with a field and Allen–Feldman sums in our DFT code (102 atoms): 462 s on 16 vCPUs (AMD EPYC)."]}